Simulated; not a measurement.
{"formula": "MnFePt2", "space_group": "P4/mmm", "property": "relaxed structure and formation energy", "method": {"name": "r²SCAN", "program": "our DFT code", "known_error": "On magnetic metals in our tests, it missed measured formation enthalpies by 0.08 eV per atom and volumes by 2% on average. Its competing phases and elements may have used any of our builds. Put on one zero, their energies agreed within 0.13 meV per atom in nine of ten, but about one magnetic run in fifty ended in another state."}, "notes": ["A learned potential took the relaxation's first steps, and DFT finished it. No distortion of lower symmetry was looked for, except any that an order of spins or orbitals brings, so the crystal may be unstable against one.", "The values with spin–orbit coupling rest on a further run, with no atom moved and the spins started along c. All the others leave it out. In our tests on six compounds, our DFT code and VASP differed by 0.01 eV per atom on average in the coupling's effect on the formation energy.", "The hull is built from a list of measured and predicted phases of these elements, in the same method. Most of those were relaxed by a learned potential and then loosely by DFT, which in a few left the potential's cell as it was.", "In our tests the cohesive energies of 22 transition metals missed by 0.4 eV per atom on average, and a compound carries its elements' errors in proportion.", "The states at the Fermi level are averaged over about 0.1 eV.", "The formation energy is relative to antiferromagnetic δ-Mn (lower in r²SCAN than its usual form), ferromagnetic bcc Fe and fcc Pt.", "Our list of phases has no other structure of this formula, so none was compared.", "The relaxed crystal is itself among the listed phases, one from the Materials Project.", "r²SCAN puts the magnetic metals Cr, Fe and Co too low in energy beside many of their compounds, so one that has been made can seem unstable, most of all where that element is among its competing phases. In our tests, the formation energies of CoSb, Co₂P, Zr₂Co, HfCo₂, FeGe, FeSi and Cr₃Si lay about 0.1 to 0.2 eV per atom above measured ones, but those of Pt's alloys with Cr or Fe (CrPt₃, FePt, FePt₃ and Fe₃Pt) lay about as far below.", "r²SCAN can give a metal moments that are too large, or that the real one lacks, and can choose the wrong order."], "values": {"formation_energy_eV_per_atom": -0.535, "energy_above_hull_meV_per_atom": 15, "cohesive_energy_eV_per_atom": 5.35, "band_gap_eV": 0.0, "states_at_fermi_level_per_eV_per_atom": 0.37, "unenhanced_sommerfeld_coefficient_mJ_per_K2_per_mol_of_atoms": 0.86, "density_g_per_cm3": 14.56, "volume_Å3_per_atom": 14.29, "magnetic_order": "ferrimagnetic", "kind_of_order_is_decided_in_this_method": true, "net_moment_μB_per_formula_unit": 3.68, "formation_energy_with_spin_orbit_eV_per_atom": -0.517, "band_gap_with_spin_orbit_eV": 0.0, "states_at_fermi_level_with_spin_orbit_per_eV_per_atom": 0.38, "dimensions_of_bonding": 3, "is_polar": false, "nearest_neighbours_Å": {"Fe–Pt": 2.67, "Mn–Pt": 2.72}, "neighbours": {"Mn": "8 Pt at 2.72 Å and 4 Mn at 2.79 Å [cuboctahedron]", "Fe": "8 Pt at 2.67 Å and 4 Fe at 2.79 Å [cuboctahedron]", "Pt": "4 Fe at 2.67 Å, 4 Mn at 2.72 Å and 4 Pt at 2.79 Å [cuboctahedron]"}, "shortest_distances_of_other_pairs_Å": {"Mn–Fe": 3.68}, "lowest_mixture_of_other_formulas": [{"formula": "FePt", "space_group": "P4/mmm", "share_of_atoms": 0.5, "formation_energy_eV_per_atom": -0.341, "structure_is_from": "the Materials Project"}, {"formula": "MnPt", "space_group": "P4/mmm", "share_of_atoms": 0.5, "formation_energy_eV_per_atom": -0.76, "structure_is_from": "the Materials Project"}], "energy_above_that_mixture_meV_per_atom": 15}, "structure": {"cell": {"a": 2.787, "c": 7.357}, "sites": [["Mn", "1a", 0, 0, 0], ["Fe", "1b", 0, 0, 0.5], ["Pt", "2h", 0.5, 0.5, 0.2543]], "relaxed_in": "r²SCAN", "before_relaxation": {"source": "a calculated one from the Alexandria database", "space_group": "P4/mmm", "cell": {"a": 2.807, "c": 7.377}, "sites": [["Mn", "1a", 0, 0, 0], ["Fe", "1b", 0, 0, 0.5], ["Pt", "2h", 0.5, 0.5, 0.2551]]}}, "run_times": {"relaxation_and_ground_state": ["The learned potential PET-OMat, first guess at the structure, which DFT may not use (4 atoms): 8 s on 4 vCPUs (AMD EPYC).", "Our DFT code, r²SCAN single point, 16 runs (spin-polarised): from 6 s (4 atoms, 144 k-points) to 34 s (8 atoms, 384 k-points, light settings) on 4 vCPUs (AMD EPYC), summing to 4.3 min.", "Our DFT code, r²SCAN single point, 2 runs (spin-polarised): 24 s (8 atoms, 1,944 k-points) and 30 s (16 atoms, 972 k-points) on 16 vCPUs (AMD EPYC).", "Our DFT code, r²SCAN relaxation (4 atoms, 845 k-points, spin-polarised, 6 steps): 22 s on 4 vCPUs (AMD EPYC).", "Our DFT code, r²SCAN relaxation, 5 runs (spin-polarised): from 14 s (8 atoms, 384 k-points, 5 steps) to 49 s (16 atoms, 972 k-points, 4 steps) on 16 vCPUs (AMD EPYC), summing to 2.0 min.", "Our DFT code, r²SCAN single point with band energies (8 atoms, 810 k-points, bands at 175 k-points, spin-polarised): 14 s on 16 vCPUs (AMD EPYC).", "Our DFT code, r²SCAN single point with density of states (8 atoms, 216 k-points, 1,728-point k-mesh for the density of states, spin-polarised): 13 s on 16 vCPUs (AMD EPYC).", "Our DFT code, r²SCAN+SOC single point with density of states (8 atoms, 216 k-points, 1,728-point k-mesh for the density of states): 31 s on 16 vCPUs (AMD EPYC).", "Together these used 82 vCPU-minutes."]}}